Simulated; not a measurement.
{"formula": "Sc2AgGe2", "space_group": "P4/mbm", "property": "Bader charges", "method": {"name": "r²SCAN, with Bader's analysis of the density", "program": "our DFT code", "known_error": "In our tests on over 100 crystals, our DFT code's and VASP's mean charges of an element differed by 0.01 e in the median, and by about 0.3 e at most, in perchlorates, where our DFT code's match a calculation with all the electrons."}, "notes": ["A Bader charge is not an oxidation state: in a salt it's usually smaller, and in an alloy it also counts how the atoms share the space.", "Our own script averages the atoms' charges, and gives any maximum of the density on a bond between two like atoms of a non-metal or metalloid to those atoms.", "Electrons between the atoms, as in an electride, count as an atom's unless the density has a maximum there."], "structure": {"cell": {"a": 6.842, "c": 3.997}, "sites": [["Sc", "4g", 0.1743, 0.6743, 0], ["Ag", "2b", 0, 0, 0.5], ["Ge", "4h", 0.372, 0.872, 0.5]], "relaxed_in": "r²SCAN", "starting_structure": "a calculated one from the Alexandria database"}, "values": {"mean_charges_e": {"Sc": 1.53, "Ag": -0.68, "Ge": -1.19}, "mean_basin_volumes_Å3": {"Sc": 11.9, "Ag": 23.4, "Ge": 23.2}}, "ground_state": {"method": "r²SCAN", "program": "our DFT code", "energy_above_hull_meV_per_atom": 41, "magnetic_order": "none"}, "run_times": {"this_property": ["Our DFT code, r²SCAN single point with Bader charges (10 atoms, 450 k-points): 23 s on 4 vCPUs (AMD EPYC)."]}}